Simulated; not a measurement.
{"molecule": "WS2", "what": "The cross section and rate for the ionisation of tungsten disulfide by electrons, with its polarisability, in the gas", "formula": "S2W", "about": "Each species is calculated as one molecule in vacuum, in its lowest form found. Molecules are chosen to fill series, and some have never been made.", "series": ["The ions of MS2, in the gas", "The ions of WX2 (X doubly bound), in the gas", "The ions of WO₂₋ₙSₙ, in the gas", "The ions of WSₙ, in the gas"], "method": {"structure": "The lowest form found of the neutral, a triplet, from starts that the learned potential OrbMol-v2 proposed. It was relaxed in ωB97X-D3(BJ), in PySCF.", "cross_section": "The binary-encounter-Bethe (BEB) model of Kim and Rudd (Phys. Rev. A 50, 3954), a formula with no fitted constant, on the binding and kinetic energies of Hartree–Fock orbitals from PySCF 2.15.1. Those are in def2-TZVP. The level with the largest share (74%) of the orbital that ωB97X-D3(BJ)'s ion lacks is moved to ωB97M-V's vertical ionisation energy, as is any that lies above that, and the others keep Hartree–Fock's energies, which are often too deep. The rates depend strongly on those levels, so they're rougher than the peak. It's the total over all the ions that a collision gives, but leaves out excitation followed by autoionisation. Orbitals of like energies are listed together. Atoms beyond Ne have that basis uncontracted, and SBKJC core potentials, after Huo and Kim (Chem. Phys. Lett. 319, 576). Ionisation from those cores is left out.", "on_G₀W₀'s_levels": "The same sum, on ωB97X-D3(BJ)'s orbitals in that basis, with their binding energies from PySCF's G₀W₀ (density-fitted, by analytic continuation), and with no level moved. Each estimates a band of the photoelectron spectrum, without spin–orbit coupling, though beyond about 20 eV a real band often breaks up into satellites. Levels that DFT puts deeper than 40 eV only keep DFT's energies, and are marked so. A level's make-up is Löwdin's, in the free atoms' orbitals. Each spin has levels of its own, which only roughly stand for the ion's multiplets.", "dipole_and_polarisability": "ωB97M-V without its VV10 term, in PySCF, with all electrons in x2c-TZVPPall and diffuse functions. The polarisability is the electronic part alone, from the dipole in small static fields."}, "checks_against_measurements": ["On 1 measured peak cross section of a transition metal's compound, BEB on Hartree–Fock's levels is off by 0.30 Å² (2.0%), but that is too few to judge. BEB on G₀W₀'s levels is off by 9.7%.", "The rates, and the cross sections away from the peak, aren't checked.", "On 23 measured first photoelectron bands of transition metals' compounds (mostly closed shells), G₀W₀ is off by a mean of 0.25 eV (2.6%) and at most 0.7 eV, which passes the limit of 5% that was set beforehand. Their deeper levels aren't checked.", "On 16 measured polarisabilities (of hydrides, halides, three metallocenes and OsO4), ωB97M-V is off by a mean of 0.31 Å³ (3.6%), which passes the limit of 6% that was set beforehand, as do its trends. It had no case like this one, so this counts as unchecked."], "doubts": ["Some of these results are doubtful; see the notes after them."], "vertical_ionisation_energy_eV": {"ωB97M-V": 8.29, "PBE0-D3(BJ)": 8.25, "r²SCAN-D4": 8.23, "B2GP-PLYP-D3(BJ)": 8.37, "CCSD(T)": 8.04}, "Hartree–Fock_orbitals_[binding_eV,kinetic_eV,electrons]": [[8.7, 21.0, 1, "moved to the ionisation energy"], [9.3, 19.7, 1], [10.5, 19.9, 1], [10.9, 25.2, 1], [11.2, 18.6, 1], [11.3, 29.1, 1], [11.5, 19.9, 1], [11.6, 25.3, 1], [12.1, 19.6, 1], [12.5, 27.1, 1], [12.6, 38.8, 1], [12.7, 31.2, 1], [12.9, 22.9, 1], [13.3, 27.1, 1], [23.4, 16.3, 1], [24.2, 14.4, 1], [25.1, 15.5, 1], [25.6, 14.0, 1], [52.8, 50.9, 2], [54.0, 49.1, 1], [57.1, 49.1, 3], [94.0, 36.9, 1], [96.7, 36.2, 1]], "BEB_cross_section_Å²": {"10 eV": 0.306, "12 eV": 1.09, "15 eV": 3.34, "20 eV": 6.48, "30 eV": 10.0, "50 eV": 12.2, "70 eV": 12.3, "100 eV": 11.5, "200 eV": 8.66, "500 eV": 4.9, "1000 eV": 2.93}, "its_peak": {"eV": 61, "Å²": 12.3}, "BEB_rate_coefficient_for_Maxwellian_electrons_m³_per_s": {"kT = 2 eV": {"value": 6.1e-16, "with_the_methods'_highest_and_lowest_ionisation_energies": [6e-16, 6.6e-16]}, "kT = 3 eV": {"value": 4.3e-15, "with_the_methods'_highest_and_lowest_ionisation_energies": [4.2e-15, 4.5e-15]}, "kT = 5 eV": {"value": 2.4e-14, "with_the_methods'_highest_and_lowest_ionisation_energies": [2.4e-14, 2.5e-14]}, "kT = 10 eV": {"value": 1.1e-13, "with_the_methods'_highest_and_lowest_ionisation_energies": [1.1e-13, 1.1e-13]}}, "on_G₀W₀'s_levels": {"G₀W₀_levels_[binding_eV,kinetic_eV,electrons,make-up]": [[8.2, 29.7, 1, "53% S 3p, 40% W 5d"], [9.3, 30.4, 1, "57% W 5d, 36% W 6s"], [9.5, 19.6, 2, "96% S 3p"], [10.2, 19.8, 1, "83% S 3p"], [10.7, 23.0, 1, "63% S 3p, 35% W 5d"], [10.8, 30.4, 1, "57% W 5d, 41% S 3p"], [11.0, 22.1, 2, "74% S 3p"], [11.0, 24.4, 1, "56% S 3p, 43% W 5d"], [11.6, 30.1, 2, "57% S 3p, 35% W 5d"], [12.0, 24.7, 2, "62% S 3p, 28% W 5d"], [20.5, 15.6, 2, "88% S 3s"], [20.8, 14.0, 2, "80% S 3s"], [49.0, 50.5, 2, "99% W 5p", "DFT's"], [50.3, 49.5, 4, "98% W 5p", "DFT's"], [85.6, 37.2, 2, "98% W 5s", "DFT's"]], "BEB_cross_section_Å²": {"10 eV": 0.361, "12 eV": 1.68, "15 eV": 4.43, "20 eV": 7.83, "30 eV": 11.8, "50 eV": 14.0, "70 eV": 14.0, "100 eV": 13.0, "200 eV": 9.71, "500 eV": 5.45, "1000 eV": 3.25}, "its_peak": {"eV": 58, "Å²": 14.1}, "BEB_rate_coefficient_for_Maxwellian_electrons_m³_per_s": {"kT = 2 eV": 8.3e-16, "kT = 3 eV": 5.6e-15, "kT = 5 eV": 3e-14, "kT = 10 eV": 1.3e-13}, "agreement": "Its first level, at 8.21 eV, is within 1% of ωB97M-V's vertical ionisation energy without its spin–orbit shift. Its peak is 15% above that on Hartree–Fock's levels, and its rate at kT = 3 eV is 31% above theirs."}, "in_ωB97M-V": {"dipole_moment_D": 3.37, "mean_polarisability_Å³": 13.8}, "atoms_in_ωB97X-D3(BJ)_Å": "W 0.000 0.000 0.000; S 1.955 0.770 0.034; S -1.341 1.093 -1.192", "notes_on_the_results": {"doubts": ["The singlet of WS2 lies too close to its triplet to be sure of its spin.", "In the reference determinant of CCSD(T), WS2⁺ at the neutral's structure is a mixture of spins (⟨S²⟩ is 0.97, against 0.75 for a pure doublet), which makes CCSD(T) and B2GP-PLYP-D3(BJ) less sure."]}, "run_times": ["ωB97X-D3(BJ) relaxations of a neutral species, with its vibrations, and its single points in four functionals and with spin–orbit coupling, and its ions at that structure, its Hartree–Fock orbitals and its dipole in small fields, in PySCF (3 atoms): 1,079 s on 4 vCPUs (AMD EPYC).", "ωB97X-D3(BJ) single points of a neutral and its cation, with the neutral's Hartree–Fock orbitals and G0W0 levels, in PySCF (3 atoms): 41 s on 4 vCPUs (Intel Xeon)."]}